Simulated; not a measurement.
{"formula": "HfTe5", "space_group": "Cm", "property": "one free layer's structure and bands, and the energy to peel it off the crystal", "method": {"name": "r²SCAN+rVV10, with HSE06 for the gap that is marked so", "program": "dft", "known_error": "In our tests its exfoliation energies lay within the wide scatter of measurements for three crystals and 35% under the one measurement for a fourth, the gaps of 11 monolayers were on average a fifth narrower than tunnelling spectra give on a substrate (which itself narrows them), and the ionisation energies of three dichalcogenides were within 0.15 eV of the usual values on a substrate, so that with the narrow gaps their affinities came out 0.4 to 0.6 eV too large, while wide-gap BN's ionisation energy was 1.5 eV too small. Those tests were all without HSE06."}, "notes": ["Here k is in the reciprocal vectors of the layer's cell.", "The layer is polar, so its ionisation energies and affinities are for its lower face and then its upper one, by the heights in its structure.", "The layer's other figures leave out spin–orbit coupling.", "The shortest contact between the crystal's layers is Te–Te.", "The layer was relaxed with about 14 Å of vacuum between its images, keeping its symmetry, and wasn't tested for distortions or unstable vibrations. Its cell is converged to about 0.3% by its stress, with any steps made between relaxations in fixed cells.", "The space group and the ground state are the bulk crystal's, as are the sizes of the errors in the later notes, though their warnings about the method hold for the layer too.", "The remaining notes are on the crystal's structure and ground state.", "With spin–orbit coupling a gap in r²SCAN+rVV10 is usually too narrow, so it needn't be nearer the real one than the gap without."], "caution": "Some of these results are doubtful; see the notes after them.", "values": {"exfoliation_energy_meV_per_Å2": 18.1, "exfoliation_energy_meV_per_atom": 83, "layer_band_gap_eV": 0.57, "layer_gap_is_direct": false, "layer_least_direct_gap_eV": 0.85, "layer_valence_top_at": "a point near k = (0.09, −0.04)", "layer_conduction_bottom_at": "k = (0, 0.5)", "layer_band_gap_hse06_eV": 0.76, "layer_band_gap_with_spin_orbit_eV": 0.36, "layer_ionisation_energy_eV": [4.93, 4.95], "layer_electron_affinity_eV": [4.36, 4.39], "layer_step_in_vacuum_level_eV": 0.02, "layer_magnetic_order": "none", "layer_thickness_between_outermost_nuclei_Å": 4.02, "layer_strain_when_freed_percent": {"least": -0.2, "greatest": 0.9}, "layer_spacing_in_the_crystal_Å": 7.06, "shortest_contact_between_layers_Å": 4.02}, "structure": {"free_layer": {"layer_group_in_its_standard_setting": "cm11", "cell": {"a": 3.969, "b": 7.273, "gamma": 105.84}, "columns": ["element", "x", "y", "height_Å"], "atoms": [["Hf", 0.0001, 0.0001, 0.202], ["Te", 0.5095, 0.019, -2.012], ["Te", 0.835, 0.67, -1.626], ["Te", 0.2126, 0.4252, -0.316], ["Te", 0.385, 0.77, 1.637], ["Te", 0.5886, 0.1771, 2.012]], "relaxed_in": "r²SCAN+rVV10"}, "bulk_crystal": {"cell": {"a": 13.874, "b": 3.976, "c": 8.917, "beta": 127.69}, "sites": [["Hf", "2a", 0, 0, 0], ["Te", "2a", 0.0571, 0, 0.7318], ["Te", "2a", 0.3647, 0, 0.6854], ["Te", "2a", 0.5145, 0, 0.259], ["Te", "2a", 0.695, 0, 0.1925], ["Te", "2a", 0.7539, 0, 0.9136]], "relaxed_in": "r²SCAN+rVV10", "starting_structure": "a calculated one from the Alexandria database"}}, "ground_state": {"method": "r²SCAN+rVV10", "program": "dft", "energy_above_hull_meV_per_atom": 40, "magnetic_order": "none"}, "notes_on_the_results": {"notes": ["Where the edges lie is less sure than the gap, since other valleys may come close.", "In HSE06, by the DFT code, at the same positions and without spin–orbit coupling or a dipole correction, the layer's gap is 0.76 eV, indirect by 0.30 eV. The crystal's gap in HSE06 is 0.54 eV.", "In the DFT code's r²SCAN+rVV10, with no dipole correction, the layer's gap is 0.36 eV with spin–orbit coupling and 0.57 eV without.", "The remaining notes are on the crystal's structure and ground state.", "The crystal lies 40 meV per atom above another structure of this formula, a measured one (COD 1527386) in space group Cmcm.", "In r²SCAN+rVV10, a gap as narrow as this crystal's is often half the real one, or less."]}, "run_times": {"this_property": ["r²SCAN+rVV10 single point, 3 runs (6 atoms, 384 k-points): 16 to 21 s each on 16 vCPUs (AMD EPYC), summing to 57 s.", "r²SCAN+rVV10 single point, 3 runs (6 atoms, cell with vacuum): from 16 s (40 k-points) to 19 s (64 k-points) on 4 vCPUs (AMD EPYC), summing to 52 s.", "r²SCAN+rVV10 relaxation in a fixed cell, 4 runs (6 atoms, 64 k-points, cell with vacuum): from 13 s (5 steps) to 30 s (7 steps) on 16 vCPUs, summing to 76 s.", "r²SCAN+rVV10 single point with band energies, 3 runs (6 atoms): from 11 s (64 k-points, bands at 35 k-points, cell with vacuum) to 24 s (64 k-points, bands at 105 k-points, cell with vacuum) on 16 vCPUs (AMD EPYC), summing to 54 s.", "r²SCAN+rVV10 single point with band energies (6 atoms, 54 k-points, bands at 30 k-points): 34 s on 4 vCPUs (AMD EPYC).", "HSE06 single point with band energies (6 atoms, 40 k-points, bands at 7 k-points, cell with vacuum): 44 s on 32 vCPUs (AMD EPYC).", "HSE06 single point with band energies (6 atoms, 81 k-points, bands at 8 k-points): 43 s on 16 vCPUs (AMD EPYC).", "r²SCAN+rVV10+SOC single point with band energies, 2 runs (6 atoms, 40 k-points, cell with vacuum): 20 s (with a search for the band edges over many further k-points) and 21 s (bands at 14 k-points) on 16 vCPUs (AMD EPYC).", "Together these used 1.7 vCPU-hours."]}}